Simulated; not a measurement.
{"what": "the O 1s XPS line at a defect", "defect": "La in place of Zr", "place": "2.5 Å from the electrode's outer plane at interface 1", "stack": "orthorhombic Hf₀.₅Zr₀.₅O₂ between TiN(111) electrodes", "model": "The clean cell has 356 atoms and an area of 160 Å², with sides of 15.2 and 10.5 Å. It repeats the electrode and the oxide with no vacuum, so it's a shorted capacitor with two interfaces, whose outer planes of metal are 17.9 Å apart. The electrode is 7 atomic planes of rock-salt TiN(111), ending in Ti. It's strained by +1.6% and +1.3% in the plane, to fit the oxide, which has r²SCAN's lattice. The oxide has its exact formula, with no further oxygen for the electrode. Its interior is polarised across the layers, from interface 2 towards interface 1, and its planes of Hf and Zr alternate. From interface 1 to 2, its planes of 12 cations have 12, 24, 24, 24, 24, 24 and 12 O atoms before, between and after them. The learned potential PET-MAD annealed its faces from 2200 K, with springs that kept the electrode whole and the layers from mixing. r²SCAN took the lowest of 3 such stacks, tried 28 local disturbances on it (none of the last round lowered it by over 0.06 eV), and relaxed its atoms and period. It is one model, and a real interface has many structures.", "method": "XPS binding energies by ΔSCF in VASP 6.6.1, with plane waves to 420 eV and PAW potentials, in the meta-GGA r²SCAN, the meta-GGA LAK and the GGA PBEsol, each self-consistent. A binding energy is the total energy with one core electron taken from one atom, less the ground state's, with the atoms held. The valence electrons relax about the hole. The hole is spherical and has no spin, and the other core electrons are frozen, so there are no multiplets, spin–orbit splittings, satellites or widths. The structures were relaxed beforehand in our DFT code's r²SCAN. The runs have the one k-point (¼, ¼, 0), 0.2 eV of Gaussian smearing and no spin. The electron goes to the Fermi level, so the cell stays neutral. The hole's periodic images are removed by this study's own model of a Gaussian charge between grounded plates, with the oxide's calculated optical permittivity. The metal's electrons screen the hole, partly on its own atom, whose gain is counted in the bands within about 1 eV of the Fermi level. Holes are made only in the metal and within about 5.5 Å of it, since in so small a cell a further one and its images can pull the oxide's conduction band down to the Fermi level. The defect has the lowest form that a search found near its site, from starts that were built by rule or proposed by learned potentials. It's named as it was built, and its bonds show what it became. Only a few of the added and near atoms have a hole. Most near ones were picked for a bond to an added atom or for the largest change of their potential in our DFT code, so they aren't typical. The Fermi level sets its charge. Its own images are removed by that model too, with the static permittivity and a charge that is fitted to the far atoms' levels. The PAW files are Hf_sv_GW, La, N, O, Ti_sv and Zr_sv. Where mixing didn't settle, a run went on by direct minimisation, and any error from FEXCP is that first try's.", "known_errors": "Against measurements, this study's HSE06 values (r²SCAN's at metals) were off on average by 0.32 eV (28.4%) in 55 shifts of atoms at interfaces or defects (with the right sign in 50 of the 51 of 0.3 eV or more), 0.33 eV (12.1%) in 16 shifts between layers (with the right sign in 16 of the 16 of 0.3 eV or more) and 0.42 eV (42% of a typical shift of 1 eV) in 38 lines counted from another element's or from a metal's Fermi level. Our marks are 25% with nine right signs in ten for each of the first two groups, and 0.5 eV for the third. By those, the first misses. Without GeO₂'s values, whose miss led us to change Ge's PAW file, the first group was 0.29 eV (26.6%) off, and the first misses. 49 more measured values have no calculated one. A measured peak's assignment to a bonding is itself often inferred, and some were measured on another shell, as Ga's and Ge's 3d. Of the shifts in the first two groups, O's 12 were 0.50 eV (32.1%) off. As a test of the frozen core, HSE06's shifts between gas molecules were set against all-electron ΔSCF in PySCF: O 1s was, on average over 15 shifts, 0.02 eV (1%) off. The oxide's binding energies include this model's interface dipole, and are probably too high: against 18 measurements, such stacks' barriers for electrons in our DFT code's HSE06 were 0.8 eV off on average (25%) with oxidised interfaces and 1.3 eV (42%) with stoichiometric ones, mostly too low. In r²SCAN, in two stacks on Ru, a 4 × 4 mesh of k-points lowered the metal's line by 0.12 to 0.13 eV, which can be most of a metal atom's shift, and six of the oxide's by up to 0.06 eV (6% of a shift of 1 eV). In four stacks, twice the area moved eight of the oxide's lines by −0.07 to +0.12 eV. It raised most those whose hole draws part of an electron into the oxide, as happens where the barrier is low. ", "notes": ["No value is given where the hole and its periodic images pull an empty level of the oxide down to the Fermi level, and so draw electrons from the metal, which sudden photoemission need not do. That is so in r²SCAN, LAK and PBEsol for O173 in the clean stack, O184 in the clean stack, O183 in the clean stack, O184 with the defect and O183 with the defect.", "No hole was made on La, as in tests that pulled its empty 4f shell under the filled levels, and didn't converge.", "With spin, our DFT code's r²SCAN gives some of the clean stack's atoms moments of up to 0.3 μB, which these runs lack."], "conventions": "A shift is positive where the binding energy is higher, and counts from a layer's mean line in the clean stack: O 1s from that of the orthorhombic Hf₀.₅Zr₀.₅O₂. A mean line is that of the layer's regular inner atoms, with their mean initial state and the mean screening of up to three of them. In the oxide they are those 3 to 5.5 Å from the metal, which screens them more than it would a thick film, and so unevenly that this zero is uncertain by a few tenths of an eV. A shift's initial-state part is that of the core's Kohn–Sham level in the ground state, and its final-state part is the rest, which comes from how the hole is screened. Each binding energy is calculated as a difference from the same line in a gas, and put on an absolute scale by the measured O 1s at 539.9 eV in H₂O (as given in Huang, J. Chem. Theory Comput., 20, 7990, 2024). A shift uses no measured value. Bader charges are our DFT code's, in r²SCAN, without the hole. Atoms keep their numbers in the clean stack. A depth counts from the plane that divides two layers, which an interface's own atoms can lie on either side of. Added atoms follow the last. A change is an atom's binding energy with the defect, less its own in the clean stack. Places in Å count from the defect's centre, with z across the layers.", "mean_lines_of_the_clean_stack": [{"line": "O 1s", "layer": "orthorhombic Hf₀.₅Zr₀.₅O₂", "inner_atoms": 48, "of_which_a_hole_counts_in_the_mean": 2, "shift_eV": "the zero", "O 1s binding energy from the Fermi level, eV": {"r²SCAN": 531.57, "LAK": 531.51, "PBEsol": 531.63}, "standard_deviation_of_their_initial_state_shifts_in_PBEsol_eV": 0.22, "part of the line that is screening by the other layers, in the continuum model, eV": -0.34}], "the_same_atoms_in_the_clean_stack": [{"atom": "O184", "place": "4.0 Å into the orthorhombic Hf₀.₅Zr₀.₅O₂ from the electrode's outer plane at interface 1", "bonds_angstrom": {"Hf196": 2.094, "Hf193": 2.149, "Zr160": 2.189, "Zr157": 2.416}, "bader_charge": -1.38}, {"atom": "O183", "place": "4.0 Å into the orthorhombic Hf₀.₅Zr₀.₅O₂ from the electrode's outer plane at interface 1", "bonds_angstrom": {"Hf194": 2.109, "Hf196": 2.16, "Zr160": 2.2, "Zr159": 2.359}, "bader_charge": -1.38}], "with_the_defect": [{"place": "2.5 Å into the orthorhombic Hf₀.₅Zr₀.₅O₂ from the electrode's outer plane at interface 1", "new_bonds_angstrom": {"O143–La357": 3.01, "O147–La357": 2.46, "O148–La357": 2.6, "O169–La357": 2.37, "O174–La357": 2.3, "O183–La357": 2.44, "O184–La357": 2.42}, "atoms_with_a_hole": [{"atom": "O184", "which": "bonded to the added La", "place": "4.2 Å into the orthorhombic Hf₀.₅Zr₀.₅O₂ from the electrode's outer plane at interface 1", "bonds_angstrom": {"Hf196": 2.065, "Hf193": 2.1, "La357": 2.42, "Zr157": 2.503}, "bader_charge": -1.37}, {"atom": "O183", "which": "bonded to the added La", "place": "4.1 Å into the orthorhombic Hf₀.₅Zr₀.₅O₂ from the electrode's outer plane at interface 1", "bonds_angstrom": {"Hf194": 2.082, "Hf196": 2.116, "Zr159": 2.404, "La357": 2.441}, "bader_charge": -1.38}], "near_atoms_angstrom": {"La357": [0.0, 0.0, 0.0], "O174": [-1.43, -1.37, 1.16], "O169": [-1.45, 1.39, 1.26], "O184": [1.24, 1.33, 1.6], "O183": [1.24, -1.43, 1.55], "O147": [0.87, 1.86, -1.35], "O148": [2.09, -0.9, -1.27], "Ti132": [-0.7, 1.01, -2.73], "O143": [-2.01, 1.75, -1.41], "Ti135": [0.79, -1.75, -2.67], "Hf192": [-2.5, -0.07, 2.46], "Hf196": [2.57, -0.03, 2.41], "Hf193": [-0.22, 2.62, 2.39], "Hf194": [-0.24, -2.64, 2.37], "Ti136": [2.32, 0.86, -2.56], "Zr159": [2.51, -2.64, -0.09], "Zr157": [2.52, 2.64, -0.1]}, "PBEsol's initial-state changes of the near atoms' lines, with no hole, eV": {"O174 1s": -0.25, "O169 1s": -0.17, "O184 1s": -0.29, "O183 1s": -0.26, "O147 1s": -0.2, "O148 1s": -0.12, "Ti132 2p": -0.15, "O143 1s": 0.1, "Ti135 2p": -0.08, "Hf192 4f": -0.05, "Hf196 4f": -0.12, "Hf193 4f": -0.06, "Hf194 4f": -0.16, "Ti136 2p": 0.03, "Zr159 3d": 0.05, "Zr157 3d": 0.04}}], "median minutes for one hole on 32 CPUs, with each functional starting from the last one's orbitals": {"PBEsol": 26.0, "r²SCAN": 20.8, "LAK": 27.6}, "run_times": ["single points of the ground state in VASP, in PBEsol, then r²SCAN, then LAK, 2 runs (356 atoms): 5,076 to 5,286 s each on 32 vCPUs (AMD EPYC).", "single points with a core hole in VASP, in PBEsol, then r²SCAN, then LAK, 7 runs (356 atoms): 3,391 to 11,481 s each on 32 vCPUs (AMD EPYC, Intel Xeon)."]}